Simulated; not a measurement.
{"formula": "Rb2MnFeH6", "space_group": "P-3m1", "property": "refractive index and optical absorption", "method": {"name": "r²SCAN by independent particles, moved to HSE06's gap, without excitons, local fields, phonons or spin–orbit coupling", "program": "dft", "known_error": "We have no test on magnets, and in our tests on 54 other crystals with direct gaps over 1.2 eV, it missed the refractive index measured below the gap by 3% on average."}, "notes": ["In a magnet one shift for all transitions is crude, and those within an ion's own shell, which colour many such crystals, are missing.", "HSE06 can open a false gap in a magnetic chalcogenide, pnictide or intermetallic compound of V, Cr, Fe, Co or Ni that is really a metal, or make a real gap far too wide: in one of our tests three times the measured one.", "The onsets share the error of HSE06's gap. In our tests on 44 magnetic insulators of 3d metals, HSE06 missed the measured gap, mostly an edge of absorption, by 0.7 eV on average, and was usually too wide.", "The remaining notes are on the crystal's structure and ground state.", "r²SCAN can choose the wrong magnetic order, or give one to a crystal that really has none."], "caution": "The crystal's structure or ground state is in some doubt; see the notes after the results.", "structure": {"cell": {"a": 5.996, "c": 4.776}, "sites": [["Rb", "2d", "1/3", "2/3", 0.2756], ["Mn", "1a", 0, 0, 0], ["Fe", "1b", 0, 0, 0.5], ["H", "6i", 0.1277, 0.8723, 0.7006]], "relaxed_in": "r²SCAN", "starting_structure": "a guess, made by putting other elements into another crystal's structure, and relaxing or resizing it with learned potentials"}, "values": {"refractive_index_at_long_wavelengths": 1.88, "electronic_permittivity": 3.55, "refractive_index_at_589_nm": 1.98, "refractive_index_at_589_nm_by_polarisation": {"across c": 1.78, "along c": 2.33}, "birefringence_at_long_wavelengths": 0.408, "birefringence_at_589_nm": 0.552, "abbe_number": 10, "onset_of_direct_absorption_at_1_per_μm_eV": 3.16, "onset_above_band_gap_eV": 0.19, "onset_of_direct_absorption_at_10_per_μm_eV": 3.42, "direct_absorption_at_589_nm_per_μm": 0, "efficiency_of_an_ideal_solar_cell_0.5_μm_thick_by_direct_absorption_percent": 2.9}, "ground_state": {"method": "r²SCAN", "program": "dft", "energy_above_hull_meV_per_atom": 0, "magnetic_order": "ferromagnetic", "kind_of_order_is_decided_in_this_method": false}, "notes_on_the_results": {"notes": ["Every transition is moved up by 1.54 eV, which makes the least direct gap 3.09 eV, as in HSE06. The band gap in HSE06 is 2.97 eV, and without phonons nothing is absorbed between the two.", "The transition across r²SCAN's least direct gap, at A, is weak: its Kane energy 2|p|²/m is 0.04 eV, as a mean over polarisations (0.06 across c and 0.00 along c). That is summed over the 2 transitions within about 0.03 eV of the lowest. The first transition at that point whose mean Kane energy is 1 eV or more lies 0.48 eV higher.", "Some polarisation reaches 1 per μm at 3.13 eV, and at 3.22 eV all of them do, a spread of 0.09 eV. By axis, it is first reached at 3.13 eV across c and 3.22 eV along c.", "Up to 10 eV, the mean ε₂, smoothed by 0.1 eV, has peaks of 4.2 at 3.7 eV, 3.8 at 7.0 eV, 4.4 at 7.8 eV and 3.8 at 8.7 eV.", "Sunlight (AM1.5G) offers 2.0 mA/cm² above the band gap of 2.97 eV, of which a film 500 nm thick on a mirror, with no reflection at its front, absorbs 1.2 by direct transitions. With only the radiative loss of a perfect absorber with that gap, a film's efficiency would be 2.9%.", "The remaining notes are on the crystal's structure and ground state.", "The magnetic order is undecided, since the lowest states are too close to rank with confidence.", "Without a U, the gap in r²SCAN of a compound with moments on an open d shell can be several times too narrow."]}, "run_times": {"this_property": ["HSE06 single point with band energies (10 atoms, 60 k-points, bands at 4 k-points, spin-polarised): 26 s on 16 vCPUs (AMD EPYC).", "r²SCAN single point with independent-particle optics (10 atoms, 384 k-points, 72 bands, k·p interpolation between the k-points, spin-polarised): 57 s on 4 vCPUs (Intel Xeon).", "r²SCAN single point with independent-particle optics (10 atoms, 384 k-points, 1 k-point for the optics, 26 empty bands, spin-polarised): 41 s on 4 vCPUs (Intel Xeon).", "Together these used 13 vCPU-minutes."]}}